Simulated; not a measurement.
{"material": "amorphous As₃₁Sb₁₅Si₁₃Te₄₁", "family": "chalcogenide glasses", "design": {"Ge": 0, "As": 31, "Sb": 15, "Si": 13, "Ga": 0, "chalcogens": {"Te": 100}}, "nominal_atomic_percent": {"As": 31, "Sb": 15, "Si": 13, "Te": 41.0}, "method": "One small cell of this glass, which a learned potential quenched from the melt. r²SCAN-D3 in the DFT code relaxed the atoms without spin, in a cell whose volume the potential had set, and HSE06 was run on the result. A gap lies between a cell's highest filled and lowest empty levels at Γ. The gap without tail states leaves about four orbitals per hundred atoms out of each band. The formation energy is from the elements' crystals, with no correction. The quench is many orders of magnitude faster than any real melt's, and the glass has no hydrogen or pores, so a deposited film may be denser or lighter. This composition may crystallise or unmix when it is really melted. In tests r²SCAN-D3 lowered the potential's resting cells by 20 to 75 meV/atom, so the potential's structures are approximate. No glass with Sb and without Ge was compared with measurements. In such selenides this potential has given Sb four Se at 2.72 Å, where measured Ge–Ga–Sb–Se glasses have three at 2.58 Å, so this network may be its artefact.", "check_against_measurements": "None of these values has been checked against measurements.", "atoms_in_the_cell": {"As": 24, "Sb": 12, "Si": 10, "Te": 32}, "shows_crystalline_order": false, "formation_energy_ev_per_atom": 0.045, "r2scan_gap_ev": 0.608, "r2scan_gap_without_tail_states_ev": 1.174, "hse06_gap_ev": 0.9, "hse06_gap_without_tail_states_ev": 1.491, "relaxation": {"converged": true, "steps": 19, "energy_change_ev": -2.28, "largest_force_left_ev_per_angstrom": 0.039}, "structure_from_the_learned_potential": {"cubic_cell_side_angstrom": 13.539, "positions_angstrom": {"As": [[10.704, 12.521, 12.063], [9.587, 1.237, 6.0], [9.266, 10.41, 12.06], [6.17, 8.657, 2.361], [8.997, 2.07, 9.821], [2.244, 8.799, 12.434], [6.838, 13.038, 11.911], [5.459, 0.721, 10.245], [11.217, 2.619, 12.463], [10.386, 4.0, 0.839], [4.758, 10.676, 2.041], [3.933, 10.989, 4.343], [11.962, 4.727, 11.357], [11.798, 3.524, 8.205], [2.363, 0.298, 8.804], [3.365, 4.6, 6.426], [10.159, 13.25, 0.836], [0.416, 3.724, 1.699], [11.179, 6.086, 13.287], [6.866, 2.736, 10.86], [11.798, 3.708, 2.871], [10.641, 3.466, 6.038], [13.41, 6.266, 0.824], [0.34, 11.469, 6.579]], "Sb": [[8.727, 5.362, 6.323], [1.011, 5.147, 11.927], [6.321, 13.098, 7.929], [3.694, 0.887, 13.42], [6.687, 12.576, 1.949], [2.154, 8.246, 7.36], [12.023, 6.309, 3.425], [7.792, 4.784, 1.639], [3.48, 5.529, 1.139], [5.211, 7.641, 0.042], [11.265, 11.211, 5.824], [8.824, 9.013, 8.582]], "Si": [[13.193, 2.112, 0.146], [2.224, 11.523, 9.536], [0.278, 3.659, 6.983], [7.922, 1.61, 7.692], [4.89, 7.568, 4.055], [4.186, 6.614, 7.43], [0.425, 0.181, 7.395], [10.052, 11.167, 2.101], [6.672, 4.505, 9.284], [8.898, 13.393, 10.736]], "Te": [[12.707, 13.533, 1.461], [13.406, 10.742, 9.037], [1.399, 1.688, 11.922], [8.321, 11.389, 3.928], [5.906, 1.07, 3.789], [0.853, 5.638, 5.501], [0.915, 7.61, 10.489], [11.986, 0.928, 8.792], [9.176, 12.008, 8.577], [10.664, 8.726, 10.674], [7.532, 6.259, 12.768], [4.007, 10.135, 8.461], [4.947, 6.261, 9.851], [9.054, 6.734, 3.273], [0.224, 8.999, 0.562], [6.602, 10.455, 11.422], [6.388, 3.562, 6.891], [6.132, 7.825, 6.262], [10.773, 8.539, 6.597], [8.914, 5.679, 9.162], [2.588, 8.671, 4.334], [3.871, 0.423, 6.661], [4.927, 3.475, 13.418], [2.641, 1.246, 2.499], [2.402, 11.421, 12.056], [8.462, 2.137, 3.765], [1.843, 12.239, 3.328], [12.158, 10.358, 3.265], [9.377, 9.126, 0.783], [2.13, 3.833, 8.699], [0.502, 1.701, 5.394], [4.863, 5.085, 3.603]]}}, "structure_relaxed_by_dft": {"cubic_cell_side_angstrom": 13.539, "positions_angstrom": {"As": [[10.559, 12.345, 12.151], [9.564, 0.987, 5.943], [9.161, 10.254, 12.006], [6.058, 8.687, 2.246], [9.099, 1.931, 9.666], [2.075, 9.198, 12.658], [6.851, 13.469, 12.006], [5.455, 1.099, 10.343], [11.253, 2.915, 12.401], [10.595, 4.283, 0.805], [4.463, 10.587, 2.042], [3.824, 10.921, 4.436], [12.155, 5.032, 11.35], [11.863, 3.282, 8.147], [2.39, 0.378, 8.631], [3.393, 4.6, 6.395], [9.962, 13.316, 0.822], [0.417, 3.727, 1.712], [11.554, 6.405, 13.387], [7.127, 2.895, 10.79], [11.791, 3.606, 2.854], [10.866, 3.059, 5.876], [0.311, 6.171, 0.848], [0.26, 11.369, 6.443]], "Sb": [[9.529, 5.379, 6.108], [1.256, 5.175, 12.0], [6.107, 13.19, 8.13], [3.608, 0.747, 13.072], [6.488, 12.366, 1.886], [2.147, 8.254, 7.695], [11.712, 6.121, 3.814], [7.976, 4.442, 1.489], [3.58, 5.383, 0.927], [5.283, 7.573, 13.465], [11.122, 11.431, 6.001], [8.921, 8.613, 8.914]], "Si": [[13.127, 2.175, 0.13], [2.163, 11.677, 9.474], [0.425, 3.501, 7.078], [7.913, 1.478, 7.608], [4.832, 7.535, 3.93], [4.199, 6.647, 7.396], [0.502, 0.059, 7.223], [9.859, 11.294, 2.222], [6.973, 4.619, 9.157], [8.835, 13.243, 10.71]], "Te": [[12.509, 0.132, 1.489], [13.385, 10.816, 8.981], [1.248, 1.72, 11.794], [8.052, 11.328, 4.006], [5.762, 1.168, 3.479], [0.823, 5.574, 5.675], [1.164, 7.739, 10.626], [12.14, 0.758, 8.768], [9.02, 11.712, 8.736], [10.981, 8.721, 10.828], [7.723, 6.245, 12.866], [3.984, 10.19, 8.57], [5.166, 6.307, 9.716], [8.838, 6.362, 3.382], [13.372, 9.191, 0.35], [5.813, 11.118, 12.272], [6.784, 3.673, 6.787], [6.105, 7.748, 6.114], [10.5, 8.655, 6.529], [9.288, 5.58, 9.342], [2.533, 8.587, 4.419], [3.964, 0.554, 6.533], [4.993, 3.329, 13.254], [2.708, 0.856, 2.322], [1.672, 11.8, 12.0], [8.486, 1.833, 3.668], [1.681, 12.045, 3.326], [11.953, 10.583, 3.434], [9.433, 9.262, 0.844], [2.307, 3.917, 8.723], [0.691, 1.689, 5.326], [4.778, 5.066, 3.497]]}}, "run_times": ["a learned potential's quench at 0.5 K/ps in LAMMPS, 4 melts to a run, 4 runs (400 atoms): 4,798 to 4,850 s each on 4 vCPUs (AMD EPYC).", "a learned potential's quench of 6 small cells in LAMMPS (78 atoms): 262 s on 4 vCPUs (AMD EPYC).", "r²SCAN-D3 relaxation, 6 runs (78 to 83 atoms): 118 to 319 s each on 16 vCPUs (AMD EPYC).", "r²SCAN-D3 single point, 6 runs (78 to 83 atoms): 8 to 22 s each on 16 vCPUs (AMD EPYC, Intel Xeon).", "HSE06 single point, 6 runs (78 to 83 atoms): 31 to 44 s each on 16 vCPUs (AMD EPYC)."]}